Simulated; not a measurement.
{"molecule": "NbCl2", "what": "How niobium dichloride ionises, takes up an electron and breaks into ions, in the gas", "formula": "Cl2Nb", "about": "Each species is calculated as one molecule in vacuum, in its lowest form found. Molecules are chosen to fill series, and some have never been made.", "series": ["The ions of MCl2, in the gas", "The ions of NbX2, in the gas", "The ions of NbFₙCl2, in the gas", "The ions of NbF₂₋ₙClₙ, in the gas", "The ions of NbClₙ, in the gas", "Ions by the loss of Cl from MCl2, in the gas", "Ions by the loss of X from NbX2, in the gas", "Ions by the loss of Cl from NbFₙCl2, in the gas", "Ions by the loss of Cl from NbClₙ, in the gas"], "method": {"program": "PySCF 2.15.1, with density fitting. Our own code converges most of its orbitals, by direct minimisation, moves the atoms, and does some of its sums in a faster order.", "structures": "Relaxed in ωB97X-D3(BJ) and def2-TZVP (def2-SVP on C and H past 12 atoms), with core potentials beyond Kr, and with diffuse s and p functions for an anion. Differences of its forces gave the harmonic vibrations. Hirshfeld's charges and spins rest on spherical, spin-restricted Hartree–Fock atoms in their ground configurations, with fractional fillings.", "search": "A neutral's shapes, conformers and spins were searched with the learned potential OrbMol-v2, and then with DFT. Each ion was relaxed in its likely spins, first in def2-SVP, from the neutral's structure, from forms that the potential proposed and, with up to 8 atoms, from stretched and bent ones. It's the lowest form that any start reached, even if its bonds changed. Other isomers weren't searched for, and may lie lower.", "energies": "Differences of single points on those structures, with all electrons and scalar relativity (X2C), in x2c-TZVPPall with diffuse s, p and d functions (on H, x2c-TZVPall with a diffuse s). Each electronic state is the lowest found in ωB97X-D3(BJ), and the other methods start from it. Open shells are unrestricted, and so is a singlet where that was found to lower it. The main method is ωB97M-V, whose VV10 term is added after convergence, and B2GP-PLYP is a double hybrid. Each species has the spin that is lowest in ωB97M-V, unless all three other functionals put another lower. PBE0, and r²SCAN more so, tend to spread a hole or an extra electron too widely, which makes such ions too stable. An anion counts only if it holds its electron, in ωB97M-V and at its own structure, since the energy of one that doesn't depends on the basis.", "CCSD(T)": "On BHandHLYP's determinant of the same state, in x2c-QZVPPall with diffuse s to f functions (on H, x2c-TZVPPall with diffuse s and p). The empty orbitals are cut to the natural ones with fillings over about 10⁻⁴, and MP2 adds the rest. The valence is correlated, with the outer core of groups 1 to 12 and the filled d shell of groups 13 and 14. It isn't extrapolated to a complete basis.", "shared_terms": "Every method's value includes the same spin–orbit shift, from two-component X2C with Boettger's screening, in a split-valence basis, with 30% exact and 70% non-collinear Slater exchange, whose spin part is scaled where a transition metal's spin would otherwise change. In tests that scaling itself lowered a state by up to 0.14 eV (2% of an ionisation energy), and which states had it isn't recorded. The shift can also miss much of a degenerate level's lowering, which matters most in small radicals of heavy metals. Adiabatic values and thresholds are for 0 K, with the same unscaled zero-point energies. Vertical ones have none. An affinity is positive where the anion lies below the neutral.", "neutrals_whose_search_was_refined_in_PBE0-D3(BJ)_in_dft": ["NbCl2", "NbCl"]}, "checks_against_measurements": ["On 24 measured vertical ionisation energies of transition metals' compounds (d⁰ and d¹⁰ halides and oxides, metallocenes and two carbonyls), ωB97M-V is off by a mean of 0.22 eV (2.3%), which passes the limit of 5% that was set beforehand, as do its trends. It had no case like this one, so this counts as unchecked.", "On 23 measured adiabatic ionisation energies of transition metals' compounds (small oxides, carbonyls, Cp compounds and three monofluorides), ωB97M-V is off by a mean of 0.22 eV (2.9%), which passes the limit of 5% that was set beforehand, as do its trends. It had no case like this one, so this counts as unchecked.", "On 36 measured adiabatic electron affinities of transition metals' compounds (mostly oxides and carbonyls, with only two halides), ωB97M-V is off by a mean of 0.20 eV (9.8%), which passes the limit of 12% that was set beforehand, as do its trends. It had no case like this one, so this counts as unchecked.", "On 14 measured vertical detachment energies (two thirds of them of metal halides' closed-shell anions), ωB97M-V is off by a mean of 0.13 eV (2.7%), but that is too few to judge. It gave no value for 1 more. Its mean signed error is -2.0%, and its largest is 0.22 eV. Its differences between related molecules are 17% off, and 5 of the 5 that are clearly not zero have the right sign. The other methods' mean errors are PBE0-D3(BJ) 11.1% on 14, r²SCAN-D4 15.0% on 14, B2GP-PLYP-D3(BJ) 5.4% on 14, CCSD(T) 1.2% on 14.", "On 16 measured thresholds of dissociative ionisation (of halomethanes, three hydrides and three carbonyls), ωB97M-V is off by a mean of 0.25 eV (2.1%), which passes the limit of 3% that was set beforehand, as do its trends. It had no case like this one, so this counts as unchecked.", "Vertical affinities and the other thresholds have no check of their own."], "check_of_the_search": "120 of these molecules, of up to 25 atoms, were drawn at random and calculated again from other starts, with twice the search. Of 63 main-group ones, 59 kept their ionisation energies and adiabatic affinity within 0.05 eV (about 0.5% of an ionisation energy), and in 1 a value changed by over 0.2 eV or only one search found the ion. Of 57 with a transition metal, 54 kept their ionisation energies and adiabatic affinity within 0.05 eV (about 0.5% of an ionisation energy), and in none a value changed by over 0.2 eV or only one search found the ion.", "check_in_a_second_code": "Psi4 1.11 repeated ωB97M-V's single points for 56 small molecules drawn at random, from its own first guess and with no search for the electronic state. Of 99 adiabatic ionisation energies and affinities, 88 agree within 0.02 eV (about 0.2% of an ionisation energy, or 1% of an affinity), and 9 differ by over 0.1 eV. In 8 of those Psi4's total energies are the higher, as they would be if it stopped in a higher state. The median difference is 0.3 meV. ", "doubts": ["Some of these results are doubtful; see the notes after them."], "ionisation": {"vertical_ionisation_energy": {"eV": {"ωB97M-V": 8.22, "PBE0-D3(BJ)": 8.33, "r²SCAN-D4": 8.46, "B2GP-PLYP-D3(BJ)": 8.3, "CCSD(T)": 8.41}, "agreement": "They agree on its sign, and span 0.24 eV (3% of ωB97M-V's).", "of_which_eV": {"spin–orbit": 0.0}}, "adiabatic_ionisation_energy": {"eV": {"ωB97M-V": 8.03, "PBE0-D3(BJ)": 8.05, "r²SCAN-D4": 8.0, "B2GP-PLYP-D3(BJ)": 8.03, "CCSD(T)": 8.13}, "agreement": "They agree on its sign, and span 0.13 eV (2% of ωB97M-V's).", "of_which_eV": {"zero-point": 0.01, "spin–orbit": 0.0}}, "the_ion's_relaxation_from_the_neutral's_structure_in_ωB97M-V_eV": -0.21, "the_orbital_that_is_emptied_in_ωB97M-V": {"percent_on": {"Nb 4d": 48, "Nb 5s": 42, "Cl 3p": 6, "beyond the free atoms' filled and partly filled shells": 5}, "rms_radius_Å": 1.6, "without_that_electron_it_is_a": "triplet"}}, "attachment": {"vertical_electron_affinity": {"eV": {"ωB97M-V": 1.39, "PBE0-D3(BJ)": 1.04, "r²SCAN-D4": 0.89, "B2GP-PLYP-D3(BJ)": 1.24, "CCSD(T)": 1.32}, "agreement": "They agree on its sign, and span 0.50 eV (36% of ωB97M-V's).", "of_which_eV": {"spin–orbit": 0.01}}, "adiabatic_electron_affinity": {"eV": {"ωB97M-V": 1.46, "PBE0-D3(BJ)": 1.08, "r²SCAN-D4": 0.93, "B2GP-PLYP-D3(BJ)": 1.31, "CCSD(T)": 1.37}, "agreement": "They agree on its sign, and span 0.53 eV (36% of ωB97M-V's).", "of_which_eV": {"zero-point": 0.0, "spin–orbit": 0.02}}, "anion's_vertical_detachment_energy": {"eV": {"ωB97M-V": 1.49, "PBE0-D3(BJ)": 1.13, "r²SCAN-D4": 0.97, "B2GP-PLYP-D3(BJ)": 1.34, "CCSD(T)": 1.4}, "agreement": "They agree on its sign, and span 0.52 eV (35% of ωB97M-V's).", "of_which_eV": {"spin–orbit": 0.02}}, "the_ion's_relaxation_from_the_neutral's_structure_in_ωB97M-V_eV": -0.07, "the_extra_electron's_orbital_in_the_relaxed_anion_in_ωB97M-V": {"percent_on": {"Nb 5s": 59, "Nb 4d": 39}, "rms_radius_Å": 2.1, "without_that_electron_it_is_a": "quartet"}}, "breaking": {"a_threshold_is": "The least energy that an electron has to bring, for two parts at rest in their lowest forms. An ion can appear later than that, since no barrier or rate of breaking is calculated, and attachment happens only at the molecule's resonances, which aren't calculated either. A negative threshold means that the step gives out energy. To break a bond into neutrals or an ion pair, an electron usually has to excite the molecule first, which can take several eV more than the energy given. Only the breaks that are listed were calculated, and another, such as one within a ligand or the loss of H2 or HX, may need less.", "breaks": [{"parts": [{"species": "NbCl", "name": "niobium monochloride", "spins": {"NbCl": "quintet", "NbCl⁺": "quartet", "NbCl⁻": "sextet"}, "in_ωB97M-V_eV": {"adiabatic ionisation energy": 7.17, "adiabatic electron affinity": 1.02}}, {"species": "Cl", "name": "chlorine atom", "spins": {"Cl": "doublet", "Cl⁺": "triplet", "Cl⁻": "singlet"}, "in_ωB97M-V_eV": {"adiabatic ionisation energy": 12.99, "adiabatic electron affinity": 3.59}}], "thresholds": [{"bond dissociation energy at 0 K": "NbCl2 → NbCl + Cl", "eV": {"ωB97M-V": 5.01, "PBE0-D3(BJ)": 4.95, "r²SCAN-D4": 5.0, "B2GP-PLYP-D3(BJ)": 5.11, "CCSD(T)": 5.12}, "agreement": "They agree on its sign, and span 0.17 eV (3% of ωB97M-V's).", "of_which_eV": {"zero-point": -0.03, "spin–orbit": -0.05}}, {"dissociative ionisation": "e⁻ + NbCl2 → NbCl⁺ + Cl + 2 e⁻", "eV": {"ωB97M-V": 12.17, "PBE0-D3(BJ)": 12.21, "r²SCAN-D4": 12.3, "B2GP-PLYP-D3(BJ)": 12.22, "CCSD(T)": 12.26}, "agreement": "They agree on its sign, and span 0.13 eV (1% of ωB97M-V's).", "of_which_eV": {"zero-point": -0.02, "spin–orbit": -0.04}, "dissociation_energy_of_NbCl2⁺_into_these_in_ωB97M-V_eV": 4.15}, {"dissociative ionisation": "e⁻ + NbCl2 → NbCl + Cl⁺ + 2 e⁻", "eV": {"ωB97M-V": 17.99, "PBE0-D3(BJ)": 17.93, "r²SCAN-D4": 18.02, "B2GP-PLYP-D3(BJ)": 18.0, "CCSD(T)": 18.02}, "agreement": "They agree on its sign, and span 0.09 eV (1% of ωB97M-V's).", "of_which_eV": {"zero-point": -0.03, "spin–orbit": -0.03}, "dissociation_energy_of_NbCl2⁺_into_these_in_ωB97M-V_eV": 9.97}, {"dissociative attachment": "e⁻ + NbCl2 → NbCl⁻ + Cl", "eV": {"ωB97M-V": 3.99, "PBE0-D3(BJ)": 3.84, "r²SCAN-D4": 3.83, "B2GP-PLYP-D3(BJ)": 4.15, "CCSD(T)": 4.05}, "agreement": "They agree on its sign, and span 0.32 eV (8% of ωB97M-V's).", "of_which_eV": {"zero-point": -0.03, "spin–orbit": -0.04}, "dissociation_energy_of_NbCl2⁻_into_these_in_ωB97M-V_eV": 5.46}, {"dissociative attachment": "e⁻ + NbCl2 → NbCl + Cl⁻", "eV": {"ωB97M-V": 1.42, "PBE0-D3(BJ)": 1.43, "r²SCAN-D4": 1.42, "B2GP-PLYP-D3(BJ)": 1.6, "CCSD(T)": 1.6}, "agreement": "They agree on its sign, and span 0.18 eV (13% of ωB97M-V's).", "of_which_eV": {"zero-point": -0.03, "spin–orbit": -0.01}, "dissociation_energy_of_NbCl2⁻_into_these_in_ωB97M-V_eV": 2.89}, {"ion pair": "e⁻ + NbCl2 → NbCl⁺ + Cl⁻ + e⁻", "eV": {"ωB97M-V": 8.59, "PBE0-D3(BJ)": 8.69, "r²SCAN-D4": 8.73, "B2GP-PLYP-D3(BJ)": 8.71, "CCSD(T)": 8.74}, "agreement": "They agree on its sign, and span 0.15 eV (2% of ωB97M-V's).", "of_which_eV": {"zero-point": -0.02, "spin–orbit": 0.0}}]}], "notes": ["In ωB97M-V the lowest dissociative ionisation here is e⁻ + NbCl2 → NbCl⁺ + Cl + 2 e⁻, at 12.17 eV. It's the lowest in the other methods too.", "In ωB97M-V the lowest dissociative attachment here is e⁻ + NbCl2 → NbCl + Cl⁻, at 1.42 eV. It's the lowest in the other methods too."]}, "structures": [{"species": "NbCl2", "spin": "quartet", "⟨S²⟩_in_ωB97M-V": 3.76, "spins_relaxed": ["doublet", "quartet"], "electronic_energies_of_other_low_spins_over_this_one_eV": {"doublet": {"ωB97M-V": 0.52, "PBE0-D3(BJ)": 0.59, "r²SCAN-D4": 0.51, "B2GP-PLYP-D3(BJ)": 0.56, "note": "This is a mixture of spins (⟨S²⟩ is 1.68 in ωB97M-V), so the pure doublet's gap may differ much."}}, "in_ωB97X-D3(BJ)": {"parts": [{"part": "Nb", "count": 1, "Hirshfeld_charge_e": 0.48, "Hirshfeld_spin": 2.93}, {"part": "Cl", "count": 2, "distances_Å": {"Nb–Cl": 2.298}, "Hirshfeld_charge_e": -0.24, "Hirshfeld_spin": 0.03}], "angles_degrees": {"Cl–Nb–Cl": [162]}, "zero_point_energy_eV": 0.052, "harmonic_wavenumbers_cm⁻¹": "40 368 430", "atoms_Å": "Nb 0.000 0.000 0.000; Cl 2.216 0.103 0.597; Cl -2.029 0.488 -0.962"}}, {"species": "NbCl2⁺", "spin": "triplet", "⟨S²⟩_in_ωB97M-V": 2.01, "spins_relaxed": ["singlet", "triplet"], "electronic_energies_of_other_low_spins_over_this_one_eV": {"singlet": {"ωB97M-V": 0.34, "PBE0-D3(BJ)": 0.33, "r²SCAN-D4": 0.29, "B2GP-PLYP-D3(BJ)": 0.32, "note": "This is a mixture of spins (⟨S²⟩ is 1.00 in ωB97M-V), so the pure singlet's gap may differ much. It's probably about twice as large."}}, "starts_relaxed": {"by the learned potential": 36, "by DFT": 12}, "in_ωB97X-D3(BJ)": {"parts": [{"part": "Nb", "count": 1, "Hirshfeld_charge_e": 1.01, "Hirshfeld_spin": 1.95}, {"part": "Cl", "count": 2, "distances_Å": {"Nb–Cl": 2.195}, "Hirshfeld_charge_e": -0.01, "Hirshfeld_spin": 0.02}], "angles_degrees": {"Cl–Nb–Cl": [121]}, "zero_point_energy_eV": 0.066, "harmonic_wavenumbers_cm⁻¹": "84 476 502", "atoms_Å": "Nb 0.000 0.000 0.000; Cl 1.588 0.635 1.375; Cl -1.967 0.974 0.033"}}, {"species": "NbCl2⁻", "spin": "triplet", "⟨S²⟩_in_ωB97M-V": 2.02, "spins_relaxed": ["singlet", "triplet", "quintet"], "electronic_energies_of_other_low_spins_over_this_one_eV": {"quintet": {"ωB97M-V": 0.08, "PBE0-D3(BJ)": -0.35, "r²SCAN-D4": -0.48, "B2GP-PLYP-D3(BJ)": 0.01}, "singlet": {"ωB97M-V": 0.37, "PBE0-D3(BJ)": 0.21, "r²SCAN-D4": -0.03, "B2GP-PLYP-D3(BJ)": 0.23, "note": "This is a mixture of spins (⟨S²⟩ is 1.00 in ωB97M-V), so the pure singlet's gap may differ much. It's probably about twice as large."}}, "starts_relaxed": {"by the learned potential": 48, "by DFT": 18}, "in_ωB97X-D3(BJ)": {"parts": [{"part": "Nb", "count": 1, "Hirshfeld_charge_e": -0.23, "Hirshfeld_spin": 1.99}, {"part": "Cl", "count": 2, "distances_Å": {"Nb–Cl": 2.349}, "Hirshfeld_charge_e": -0.39, "Hirshfeld_spin": 0.01}], "angles_degrees": {"Cl–Nb–Cl": [180]}, "zero_point_energy_eV": 0.049, "harmonic_wavenumbers_cm⁻¹": "56 56 317 368", "atoms_Å": "Nb 0.000 0.000 0.000; Cl 2.189 -0.194 0.830; Cl -2.190 0.199 -0.826"}}], "notes_on_the_results": {"doubts": ["The methods disagree on the spin of NbCl2⁻: the quintet is lower in PBE0-D3(BJ) and r²SCAN-D4, by up to 0.48 eV. The relaxed NbCl2⁻ is taken as the triplet in every method.", "The methods disagree on the spin of NbCl2⁻: the singlet is lower in r²SCAN-D4, by up to 0.03 eV. The relaxed NbCl2⁻ is taken as the triplet in every method.", "The quartet of NbCl⁻ lies too close to its sextet to be sure of its spin."]}, "run_times": ["ωB97X-D3(BJ) relaxations of a neutral species, with its vibrations, and its single points in four functionals and with spin–orbit coupling, and its ions at that structure, its Hartree–Fock orbitals and its dipole in small fields, in PySCF, 3 runs (1 to 3 atoms): 20 to 534 s each on 4 vCPUs (AMD EPYC).", "CCSD(T) in a quadruple-zeta basis, in PySCF, 6 runs (3 atoms): 112 to 292 s each on 8 vCPUs (AMD EPYC, Intel Xeon).", "search over the ions' shapes, conformers and spins, with the learned potential OrbMol-v2 (3 atoms): 22 s on 4 vCPUs (AMD EPYC).", "ωB97X-D3(BJ) relaxations of a cation, with its vibrations, and its single points in four functionals and with spin–orbit coupling, in PySCF, 3 runs (1 to 3 atoms): 14 to 332 s each on 4 vCPUs (AMD EPYC).", "ωB97X-D3(BJ) relaxations of an anion, with its vibrations, and its single points in four functionals and with spin–orbit coupling, in PySCF, 3 runs (1 to 3 atoms): 13 to 1,264 s each on 4 vCPUs (AMD EPYC).", "CCSD(T) in a quadruple-zeta basis, in PySCF, 6 runs (1 to 2 atoms): 6 to 231 s each on 4 vCPUs (AMD EPYC, Intel Xeon)."]}